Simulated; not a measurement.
{"formula": "As4S3", "space_group": "Pnma", "property": "relaxed structure and ground state", "method": {"name": "PBEsol", "program": "dft", "in_general": "The crystal is relaxed with density functional theory in a plane-wave PAW code, using PBEsol, a GGA functional, with spin. DFT starts from a learned potential's guess (PET-MAD or PET-OMat) where that lies near the starting structure, and from the starting structure too where the guess goes far. A few collinear magnetic orders are tried wherever a moment survives, and the relaxation keeps the starting symmetry unless such an order lowers it. All this is at 0 K, for perfectly ordered crystals, without zero-point energy, spin–orbit coupling, a Hubbard U or long-range dispersion forces.", "caveats": ["Another known form has the same space group, so a measurement may be of that."]}, "values": {"volume_Å3_per_atom": 25.65, "density_g_per_cm3": 3.66, "formation_energy_eV_per_atom": -0.074, "band_gap_eV": 1.73, "least_direct_gap_eV": 1.73, "magnetic_order": "none"}, "structure": {"cell": {"a": 8.929, "b": 7.939, "c": 10.132}, "sites": [["As", "4c", 0.0302, 0.25, 0.0804], ["As", "4c", 0.1605, 0.25, 0.5589], ["As", "8d", 0.1448, 0.5916, 0.7734], ["S", "4c", 0.407, 0.25, 0.6099], ["S", "8d", 0.1656, 0.0379, 0.4104]], "relaxed_in": "PBEsol", "starting_structure": "a measured one from the Crystallography Open Database", "before_relaxation": {"space_group": "Pnma", "cell": {"a": 9.12, "b": 7.99, "c": 10.1}, "sites": [["As", "4c", 0.0188, 0.25, 0.0697], ["As", "4c", 0.1575, 0.25, 0.5587], ["As", "8d", 0.1466, 0.5966, 0.7838], ["S", "4c", 0.3921, 0.25, 0.617], ["S", "8d", 0.1674, 0.0402, 0.4149]]}}, "measured": ["Measured at an unlisted temperature: a = 9.120 Å, b = 7.990 Å and c = 10.100 Å (Journal of the Chemical Society A: Inorganic, Physical, Theoretical, page 1800, 1970; COD 9012835). The relaxed volume is 2.4% smaller. In the measured cell, the relaxed fractional coordinates put every atom within 0.16 Å of its measured place. One As atom's 2 nearest As in the measured crystal lie at a mean of 2.45 Å, and in the relaxed one the same atoms lie at a mean of 2.50 Å. Either the calculation or the measurement may be at fault, since published coordinates are often much less sure than the cell."], "notes_on_the_results": {"notes": ["Relaxed As₄S₃: space group Pnma, 28 atoms in the primitive cell, 25.65 Å³ per atom, 3.66 g/cm³", "Neighbours: As1 has 1 S at 2.22 Å and 2 As at 2.49 Å. As2 has 3 S at 2.26 Å [AsS₃ trigonal pyramid]. As3 has 1 S at 2.23 Å and 2 As at 2.49 and 2.52 Å. S1 has 2 As at 2.22 and 2.26 Å (107° apart). S2 has 2 As at 2.23 and 2.26 Å (107° apart).", "The strongest bonds, judged by their lengths, form separate As₄S₃ groups, and the shortest contact between those is As–S at 3.37 Å.", "DFT ends in this structure both from the starting structure and from a learned potential's guess.", "Formation energy: −0.074 eV per atom, from grey As (space group R-3m) and orthorhombic S₈ (space group Fddd).", "Magnetism: no moments survive from a start with parallel spins.", "Band gap (PBEsol): 1.73 eV, direct, at Γ."]}, "run_times": {"this_calculation": ["PBEsol single point, 2 runs (28 atoms, 3×3×3 k-mesh, spin-polarised): 42 to 54 s each on 4 vCPUs (Intel Xeon).", "PBEsol relaxation, 3 runs (28 atoms): from 5 s (3×3×3 k-mesh, 2 steps) to 61 s (3×3×3 k-mesh, 12 steps) on 16 vCPUs, summing to 83 s.", "PBEsol relaxation, 2 runs (28 atoms, 12 k-points, 6 steps): 22 to 40 s each on 4 vCPUs (Intel Xeon).", "PBEsol single point with band energies (28 atoms, 3×3×3 k-mesh, bands at 47 k-points): 14 s on 16 vCPUs (AMD EPYC).", "PBEsol single point with band energies (28 atoms, 3×3×3 k-mesh, bands at 4 k-points): 30 s on 4 vCPUs (Intel Xeon).", "Together these used 38 vCPU-minutes."]}}